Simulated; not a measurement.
{"formula": "GaCrV2O6", "space_group": "R3", "property": "lattice thermal conductivity", "of": {"temperature_K": 300}, "method": {"name": "the phonons' Boltzmann equation with three-phonon, four-phonon and isotope scattering but none by spins, and wave-like tunnelling between branches, on forces from r²SCAN+U", "program": "The DFT code, phono3py 4.13 and FourPhonon 1.3, with our own scripts for the force constants", "known_error": "Our test against measurement left out runs that failed such a check."}, "notes": ["The crystal is taken as perfectly ordered, and any mixing of its elements on one kind of site, as in a solid solution, would usually lower the conductivity, and greatly if their masses differ widely.", "The forces are those of the ferrimagnetic state that was calculated, at 0 K. Heat that the spins carry is left out, and so is their scattering of phonons. That scattering would lower the lattice's part, above all where the spins are disordered. In our test at 300 K, MnF₂, MnO and MnTe, and NiO and Fe₂O₃ with a U, came out at 0.7 to 1.4 times their measured conductivities, but Cr₂O₃ at 3.4 times.", "An element's sites are numbered in the order in which the structure lists them.", "Wavevectors q are in the reciprocal axes of the conventional cell.", "The remaining notes are on the crystal's structure and ground state.", "In our tests on oxides, the gap in r²SCAN with a U missed measured ones by 0.5 eV on average, and was about as often too wide as too narrow.", "r²SCAN+U can choose the wrong magnetic order, or give one to a crystal that really has none."], "caution": "Some of these results are doubtful; see the notes after them.", "values": {"conductivity_W_per_m_K": null}, "structure": {"cell": {"a": 5.023, "c": 13.663}, "sites": [["Ga", "3a", 0, 0, 0], ["Cr", "3a", 0, 0, 0.4925], ["V", "3a", 0, 0, 0.2905], ["V", "3a", 0, 0, 0.7952], ["O", "9b", 0.0315, 0.3586, 0.061], ["O", "9b", 0.032, 0.6729, 0.5616]], "relaxed_in": "r²SCAN+U (U = 1 eV on Cr and 1 eV on V)", "starting_structure": "a calculated one from the Alexandria database"}, "ground_state": {"method": "r²SCAN+U", "program": "dft", "energy_above_hull_meV_per_atom": 32, "magnetic_order": "ferrimagnetic"}, "notes_on_the_results": {"notes": ["The conductivity isn't settled, since the fitted force constants miss the cubic forces by 29.3%, where the limit is 25%. That is a failure of the fit, which in a magnet or a metal can come of the electrons changing their state as the atoms move.", "The solution itself came to 8.26 W/(m K), as a mean over directions. That and the figures below may be far off, and count as no values. The force constants were fitted to the forces in 142 randomly displaced supercells, with Born charges found by perturbation theory with PBEsol+U, on the crystal as relaxed in that, with a U of 2.8 eV on Cr and 2.4 eV on V.", "By direction, the solution came to 8.17 W/(m K) in the plane of a and b, and 8.46 along c.", "The heat capacity is 3.11 MJ/(m³ K). In displacements as large as classical thermal motion's, the cubic forces are 16% of the harmonic ones. The strongest bonds set that figure, which says little of a loosely held atom. Over all the modes, most of which carry little heat, the phonons' widths are on average 1.9% of their frequencies. Four-phonon collisions make 4% of the scattering of those that carry the heat.", "Half of the heat is carried by phonons below 87 cm⁻¹, and nine tenths below 246, in a spectrum that reaches 684. Half is carried by free paths of over 33 nm, in modes that hold 0.66% of the heat capacity. Half is carried by phonons that are faster than 4.0 km/s, and half by those that live longer than 7.3 ps. These medians follow whichever modes still carry the heat, so more scattering can raise them.", "By frequency, in steps of 50 cm⁻¹ from zero, the shares of the heat are 18, 40, 22, 6, 5, 4 and 1%, with 4% above 350. By branch, counted from the lowest at each wavevector, the first 6 carry 17, 34, 32, 1, 1 and 2%, and the other 24 together 12%.", "These are the 8 modes with the largest shares of the heat on this mesh of 1,089 wavevectors, each with its number of equivalent wavevectors, its frequency, speed and lifetime, and their joint share: branch 3 at q = (1/11, 0, 0), ×6, 57 cm⁻¹, 8.1 km/s, 24 ps, 7.5%; branch 3 at q = (0, 0, 1/3), ×2, 64 cm⁻¹, 7.7 km/s, 41 ps, 5.3%; branch 2 at q = (1/11, 0, 0), ×6, 30 cm⁻¹, 4.3 km/s, 51 ps, 4.6%; branch 2 at q = (0, 1/11, 1/3), ×6, 47 cm⁻¹, 4.3 km/s, 37 ps, 3.3%; branch 2 at q = (1/11, 0, 1/3), ×6, 48 cm⁻¹, 4.3 km/s, 34 ps, 3.1%; branch 3 at q = (1/11, 0, 1/3), ×6, 84 cm⁻¹, 7.6 km/s, 10 ps, 2.9%; branch 3 at q = (1/11, 1/11, 0), ×6, 98 cm⁻¹, 7.9 km/s, 10 ps, 2.5%; branch 3 at q = (0, 1/11, 1/3), ×6, 82 cm⁻¹, 7.4 km/s, 8.3 ps, 2.2%. The modes nearest Γ also stand for the longer waves that the mesh misses, so their shares, and those of the lowest frequencies, depend on the mesh.", "It would be 4% higher without four-phonon scattering, the same with one isotope of each element, and 1% lower by relaxation times, which treat every collision as resisting the flow. Tunnelling between modes gives 6% of it, or 0.47 W/(m K), which is left out of the shares of the heat above. Our own correction for the longest sound waves, which phono3py's mesh samples poorly, gives 14% of the conductivity. In grains of 100 nm, whose walls scatter every phonon, it is 5.61 W/(m K), or 68% as much. That includes 0.48 W/(m K) of tunnelling, which was calculated again with the walls' scattering added to the modes' widths. Of the heat in those grains, tunnelling aside, half is carried below 111 cm⁻¹ and nine tenths below 273, and the lowest three branches carry 75%. With tunnelling, the conductivity within such a grain is 5.69 W/(m K) along a, 5.69 along b and 5.44 along c. Tunnelling isn't calculated again for the mean values without four-phonon scattering and with one isotope of each element, but is held at 0.47 W/(m K).", "By the fitted force constants, the lowest optical mode at Γ is 188 cm⁻¹, moving the atoms mostly along c, with 52% of its kinetic energy on Ga, 32% on V (25% on V1) and 10% on Cr; and the lowest mode of the waves that double the cell, at q = (0, 0, 3/2), is 121 cm⁻¹, moving the atoms mostly perpendicular to c, with 41% of its kinetic energy on Ga, 25% on V (21% on V2), 22% on O (19% on O1) and 11% on Cr. A mode can be low because its atoms are heavy, so these shares needn't show which atom is held most loosely.", "A separate calculation of its harmonic spectrum, by frozen waves, found no imaginary mode at its own wavevectors.", "The remaining notes are on the crystal's structure and ground state.", "In rougher runs, whose k-points may differ, another magnetic order lies only 2.0 meV per Cr or V atom above the one that is given, and has a gap in r²SCAN+U that is about 0.4 eV wider."]}, "run_times": {"this_property": ["Drawing of randomly displaced supercells: 2 s on 4 vCPUs (AMD EPYC).", "r²SCAN+U single point, 146 runs (spin-polarised): from 17 s (30 atoms, 18 k-points) to 2.1 min (50 atoms, 50 k-points) on 16 vCPUs (AMD EPYC), summing to 92 min.", "PBEsol+U single point, 5 runs (10 atoms, spin-polarised): from 7 s (4×4×4 k-mesh, light settings) to 21 s (432 k-points) on 4 vCPUs (AMD EPYC), summing to 54 s.", "PBEsol+U search for the lowest filling of the orbitals, 2 runs (10 atoms, 3×3×3 k-mesh, spin-polarised, light settings): 4 to 18 s each on 4 vCPUs (AMD EPYC).", "PBEsol+U relaxation (10 atoms, 98 k-points, spin-polarised, 6 steps): 16 s on 4 vCPUs (AMD EPYC).", "PBEsol+U single point with band energies (10 atoms, 432 k-points, bands at 91 k-points, spin-polarised): 11 s on 16 vCPUs (AMD EPYC).", "PBEsol+U single point with band energies, 2 runs (10 atoms, 432 k-points, spin-polarised): 20 s (bands at 18 k-points) and 22 s (bands at 22 k-points) on 4 vCPUs (AMD EPYC).", "PBEsol+U DFPT permittivity and Born charges with their ground state (10 atoms, 6×6×6 k-mesh, further k-points of its own for the field's response, spin-polarised): 39 s on 16 vCPUs (AMD EPYC).", "phono3py and FourPhonon, phonon Boltzmann transport with three-phonon scattering and randomly sampled four-phonon processes, after a fit of force constants to given forces (10 atoms, 1,089 three-phonon q-points): 5.7 min on 16 vCPUs (AMD EPYC).", "Together these used 27 vCPU-hours."]}}